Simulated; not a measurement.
{"formula": "Tb5Au2Bi", "space_group": "I4/mcm", "property": "Bader charges", "method": {"name": "r²SCAN, with Bader's analysis of the density", "program": "our DFT code", "known_error": "In our tests on ten compounds of lanthanides with 4f in the core, our DFT code's charge on the lanthanide was 0.03 to 0.08 e higher than VASP's, and no other element's differed by more."}, "notes": ["Sites are numbered by element in the order of the structure's list, and are given only where an element's atoms differ by 0.05 e or more.", "A Bader charge is not an oxidation state: in a salt it's usually smaller, and in an alloy it also counts how the atoms share the space.", "Our own script averages the atoms' charges, and gives any maximum of the density on a bond between two like atoms of a non-metal or metalloid to those atoms.", "Electrons between the atoms, as in an electride, count as an atom's unless the density has a maximum there.", "The values leave out spin–orbit coupling.", "The remaining notes are on the crystal's structure and ground state.", "Tb is calculated as trivalent, with its 4f electrons held in the core, so their moment and levels are left out. Its PAW file is pslibrary's, regenerated with an added f projector that was set by agreement with VASP.", "The ground state's values with spin–orbit coupling are our DFT code's without it, plus the changes that VASP finds in r²SCAN, since our DFT code can't add it with our PAW files that hold 4f electrons in the core."], "values": {"mean_charges_e": {"Tb": 1.3, "Au": -2.25, "Bi": -1.92}, "charges_of_unlike_sites_e": {"Tb1": 1.45, "Tb2": 1.27}, "mean_basin_volumes_Å3": {"Tb": 21.1, "Au": 33.8, "Bi": 42.8}, "electrons_outside_the_atoms_per_formula_unit": null}, "structure": {"cell": {"a": 8.133, "c": 13.115}, "sites": [["Tb", "4c", 0, 0, 0], ["Tb", "16l", 0.1539, 0.6539, 0.1403], ["Au", "8h", 0.3621, 0.8621, 0], ["Bi", "4a", 0, 0, 0.25]], "relaxed_in": "r²SCAN", "starting_structure": "a calculated one from the Materials Project"}, "ground_state": {"method": "r²SCAN", "program": "our DFT code", "energy_above_hull_meV_per_atom": 12, "magnetic_order_without_4f_moments": "none"}, "notes_on_the_results": {"notes": ["The density has maxima away from the nuclei, whose electrons belong to no atom.", "Some maxima of the density away from the nuclei are so faint that a small change of the density could remove them, so we give no value for the electrons outside the atoms. Summed over a formula unit's atoms, the charges equal the number of those electrons, so the mean charges share that doubt.", "The remaining notes are on the crystal's structure and ground state.", "In r²SCAN the crystal came out without moments, but a metal with much Tb can have a lower state with weak 5d moments, as the element has. Its formation energy, and any height above the hull, would then be slightly too high."]}, "run_times": {"this_property": ["Our DFT code, r²SCAN single point with Bader charges (16 atoms, 200 k-points): 74 s on 4 vCPUs (AMD EPYC)."]}}